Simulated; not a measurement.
{"formula": "Rb2CoI4", "space_group": "P2_1/m", "property": "band gap", "method": {"name": "HSE06, without phonons or spin–orbit coupling, but for the values that name the coupling", "program": "dft", "known_error": "In our tests on 44 magnetic insulators of 3d metals, HSE06 missed the measured gap, mostly an edge of absorption, by 0.7 eV on average, and was usually too wide."}, "notes": ["Whether the gap is direct is judged in the zone of the magnetic cell, which is twice as large as the crystal's primitive cell and folds its bands.", "Excitations within a partly filled d shell can absorb light far below this gap.", "That is with the moments along c, and is only an estimate, since a magnet's band edges may be other states in the two methods.", "The remaining notes are on the crystal's structure and ground state.", "r²SCAN+U+rVV10 can choose the wrong magnetic order, or give one to a crystal that really has none."], "caution": "The crystal's structure or ground state is in some doubt; see the notes after the results.", "values": {"band_gap_eV": 3.38, "gap_type": "indirect", "least_direct_gap_eV": 3.44, "band_gap_with_spin_orbit_eV": 3.21, "sizes_of_the_largest_moments_within_atomic_spheres_μB": {"Co": 2.6}}, "structure": {"cell": {"a": 7.582, "b": 8.03, "c": 10.288, "beta": 109.76}, "sites": [["Rb", "2e", 0.1972, 0.25, 0.0377], ["Rb", "2e", 0.2972, 0.25, 0.5866], ["Co", "2e", 0.8014, 0.25, 0.2146], ["I", "2e", 0.5804, 0.25, 0.3607], ["I", "2e", 0.631, 0.25, 0.9459], ["I", "4f", 0.0242, 0.5056, 0.2792]], "relaxed_in": "r²SCAN+U+rVV10 (U = 2.3 eV on Co)", "starting_structure": "a measured one from the Crystallography Open Database"}, "ground_state": {"method": "r²SCAN+U+rVV10", "program": "dft", "energy_above_hull_meV_per_atom": 0, "band_gap_eV": 2.57, "band_gap_with_spin_orbit_eV": 2.4, "magnetic_order": "antiferromagnetic"}, "notes_on_the_results": {"notes": ["The gap with spin–orbit coupling is HSE06's, less the 0.17 eV that the coupling takes from the gap in r²SCAN+U+rVV10 on this structure.", "The remaining notes are on the crystal's structure and ground state.", "The ground state's band edges weren't searched for again with spin–orbit coupling, so its gap with that may be too wide."]}, "run_times": {"this_property": ["HSE06 single point with band energies (28 atoms, 5 k-points, bands at 7 k-points, spin-polarised): 2.0 min on 32 vCPUs (AMD EPYC)."]}}